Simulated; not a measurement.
{"formula": "Mg13Mn", "space_group": "C2/m", "property": "magnetic moments under pressure", "method": {"name": "r²SCAN, from cells of slightly less and more volume with the shape and atoms relaxed, at 0 K", "program": "dft", "known_error": "In our tests of r²SCAN on three strongly magnetic metals, the net moment's fall with pressure was within 12% of the measured one in two of them, but three times too small in YFe₂, and in 29 crystals whose d ln m/d ln V was 1 or more, another meta-GGA found no magnetic order in half, and typically differed by a factor of two in the rest."}, "notes": ["The remaining notes are on the crystal's structure and ground state.", "r²SCAN can give a metal moments that are too large, or that the real one lacks, and can choose the wrong order."], "structure": {"cell": {"a": 12.634, "b": 8.781, "c": 5.722, "beta": 101.84}, "sites": [["Mg", "2a", 0, 0, 0], ["Mg", "4i", 0.2168, 0, 0.367], ["Mg", "4i", 0.3894, 0, 0.0925], ["Mg", "8j", 0.0796, 0.2964, 0.3166], ["Mg", "8j", 0.1734, 0.1729, 0.81], ["Mn", "2c", 0, 0, 0.5]], "relaxed_in": "r²SCAN", "starting_structure": "a guess, made by putting other elements into another crystal's structure, and relaxing or resizing it with learned potentials"}, "values": {"log_moment_slope_with_log_volume": 0.37, "hydrostatic_bulk_modulus_GPa": 39.4}, "ground_state": {"method": "r²SCAN", "program": "dft", "energy_above_hull_meV_per_atom": 35, "magnetic_order": "antiferromagnetic"}, "notes_on_the_results": {"notes": ["With 2% less and more volume (steps of 0.02 in ln V), and the shape and atoms relaxed, in the same magnetic order, the pressure changes by +0.82 and −0.76 GPa, which is a bulk modulus of 39.4 GPa. Each 1% of volume changes a by 0.29%, b by 0.39% and c by 0.33%, and the angles too.", "The integral of the spin density's size, which is 0.39 μB per atom, changes by −0.76% when squeezed and by +0.74% when stretched, so d ln m/d ln V is 0.37."]}, "run_times": {"this_property": ["r²SCAN relaxation in a fixed cell, 9 runs (28 atoms, 192 k-points, spin-polarised): from 54 s (1 step) to 4.3 min (3 steps) on 16 vCPUs (Intel Xeon), summing to 20 min."]}}